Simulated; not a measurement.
{"formula": "Ba2PtCu3Sb4", "space_group": "P-4m2", "property": "Bader charges", "method": {"name": "r²SCAN, with Bader's analysis of the density", "program": "our DFT code", "known_error": "In our tests on over 100 crystals, our DFT code's and VASP's mean charges of an element differed by 0.01 e in the median, and by about 0.3 e at most, in perchlorates, where our DFT code's match a calculation with all the electrons."}, "notes": ["Sites are numbered by element in the order of the structure's list, and are given only where an element's atoms differ by 0.05 e or more.", "A Bader charge is not an oxidation state: in a salt it's usually smaller, and in an alloy it also counts how the atoms share the space.", "Our own script averages the atoms' charges, and gives any maximum of the density on a bond between two like atoms of a non-metal or metalloid to those atoms.", "Electrons between the atoms, as in an electride, count as an atom's unless the density has a maximum there.", "The values leave out spin–orbit coupling."], "values": {"mean_charges_e": {"Ba": 1.28, "Pt": -0.95, "Cu": -0.1, "Sb": -0.33}, "charges_of_unlike_sites_e": {"Cu1": 0.0, "Cu2": -0.15, "Sb1": -0.38, "Sb2": -0.37, "Sb3": -0.28}, "mean_basin_volumes_Å3": {"Ba": 25.8, "Pt": 25.0, "Cu": 16.6, "Sb": 28.0}}, "structure": {"cell": {"a": 4.74, "c": 10.61}, "sites": [["Ba", "2g", 0, 0.5, 0.2422], ["Pt", "1a", 0, 0, 0], ["Cu", "1b", 0.5, 0.5, 0], ["Cu", "2g", 0, 0.5, 0.624], ["Sb", "1c", 0.5, 0.5, 0.5], ["Sb", "1d", 0, 0, 0.5], ["Sb", "2g", 0, 0.5, 0.8759]], "relaxed_in": "r²SCAN", "starting_structure": "a calculated one from the Alexandria database"}, "ground_state": {"method": "r²SCAN", "program": "our DFT code", "energy_above_hull_meV_per_atom": 63, "magnetic_order": "none"}, "run_times": {"this_property": ["Our DFT code, r²SCAN single point with Bader charges (10 atoms, 384 k-points): 41 s on 4 vCPUs (AMD EPYC)."]}}